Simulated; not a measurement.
{"step": "cyclo[CH2CH2CH2CH2CHCH]* → cyclo[CH2CH2CH2CHCHCH]* + H*", "face": "Ru(10-15)", "about": "Part of a network of reactions for the thermal atomic layer deposition of Ru on itself. The slab was cut from the crystal at rev-vdW-DF2's lattice (a = 2.711, c = 4.276 Å), and is 7.2 Å thick, with its lowest 50% of atoms held. It has narrow (0001) terraces, between steps of both close-packed sorts. In rev-vdW-DF2's tests of this slab with Cl, CO and an adatom, a finer k-mesh than the energies' moved an energy of adsorption by up to 0.01 eV (0.6%), a wider cell (where the site was the same) by 0.01 eV (0.6%), and more held layers by 0.13 eV (7.0%), where the percentages are of those energies' mean size.", "method": "Plane-wave PAW DFT in our DFT code. rev-vdW-DF2 made the structures and vibrations, from starts that learned potentials proposed, and r²SCAN+rVV10, optB88-vdW and RPBE are single points on those structures. optB88-vdW is close kin to rev-vdW-DF2, so their agreement shows little, and RPBE has no dispersion, so it binds large fragments too weakly. A star marks what is adsorbed. Each fragment is alone in its cell on a clean face, where a film that grows is crowded and rough. Energies are electronic, with no zero-point energy unless they say so. The slab is Ru80, with its lowest 40 atoms held, in a cell of 1.35 nm² by 25 Å, with a dipole correction. Its k-mesh is 2×2 shifted for structures and 3×3 for energies, which are extrapolated from a Gaussian smearing of 0.2 eV. Each energy had a search for lower electronic states. rev-vdW-DF2's also tested for a magnet, and the other methods have spin only where it found one. Wavenumbers are with the slab held still, so by the reduced mass the stretch of a bond to one of its atoms is too low, by up to about half where that atom is much the lighter. Reactants and products are each at their lowest found, and apart, from runs that aren't among those timed here. Free molecules and solids were relaxed in rev-vdW-DF2 too, in cells and meshes of their own, and each method has one cutoff for them and the slab. Atoms count as bonded within 1.22 times the sum of their covalent radii plus 0.1 Å, and hollows of different stacking aren't told apart.", "search": "The learned potential PET-MAD began 18 scans and 40 guesses with the bonds half made, and refined the lowest, which it also tried at 24 other places. Another learned potential climbed from 32 copies of the lowest tops. DFT tried 4 of the lowest paths, and a lower one may exist. Moves between sites and conformers are taken to be faster than the step. One calculator jumped between all these structures, which is the likely cause of any warning on its trajectory's energy.", "known_errors": ["Against 15 barriers of small molecules on Ru, Rh, Ir and NiAl, derived from measurements (three are those of functionals that match molecular beams, one of them RPBE), the mean absolute error was 0.41 eV (46% of the mean size) in rev-vdW-DF2, 0.50 (55%) in r²SCAN+rVV10, 0.35 (39%) in optB88-vdW and 0.16 (18%) in RPBE. On average rev-vdW-DF2 put the 7 from the gas 0.56 eV (77%) too low, the 5 splittings on the surface 0.29 eV (31%) too low and the 3 recombinations 0.28 eV (22%) too high. In rev-vdW-DF2, 29 differences between them of over 0.2 eV (0.87 on average) were 58% off, and 86% had the right sign. So rev-vdW-DF2 missed our pass mark (0.2 eV and 25%, with differences under 50% off and 85% right in sign). RPBE met it. Trends between faces are barely tested. No measured case had a halogen, a precursor or a large ligand, or was on Mo or a silicide.", "A random 162 steps were searched again on PET-MAD alone, about three times as hard and from another seed. In rev-vdW-DF2 its top was over 0.1 eV lower (about 14% of a typical barrier) in 24, and that much higher in 11. Only 10 of the lower ones were converged saddles that lead to the products, and those were at most 0.5 eV lower.", "As a test of the program alone, VASP made r²SCAN+rVV10 single points on the same structures for 1099 steps of smaller fragments without spin. Its barriers differed from our DFT code's by a mean 0.004 eV (0.6% of their mean size), and by at most 0.03."], "outcome": "The top is a saddle that was converged on DFT's forces, with a negative curvature along its mode. DFT relaxations from its two sides gave the structures before and after it. Those could stop at 0.05 eV/Å, so either may be a shelf and no true minimum.", "top_above_the_reactants_eV": {"rev-vdW-DF2": 0.03, "r²SCAN+rVV10": 0.01, "optB88-vdW": 0.08, "RPBE": 0.09, "range": "0.08 eV, of values near zero (0.07 eV without RPBE)"}, "top_above_the_free_molecule_eV": {"rev-vdW-DF2": -1.87, "r²SCAN+rVV10": -2.18, "optB88-vdW": -1.79, "RPBE": -0.52, "range": "1.66 eV, 104% of their mean size (0.39 eV without RPBE)", "signs": "agree"}, "reaction_energy_eV": {"rev-vdW-DF2": -0.64, "r²SCAN+rVV10": -0.71, "optB88-vdW": -0.63, "RPBE": -0.5, "range": "0.21 eV, 34% of their mean size (0.08 eV without RPBE)", "signs": "agree"}, "rates": {"about": "By transition-state theory, at kT/h over the highest in free energy of the top and the two sides, with no tunnelling, diffusion or count of equivalent paths. Where two fragments meet, a constant is per site, and is to be multiplied by both coverages. The adsorbate's atoms vibrate harmonically on a rigid slab, with imaginary modes and those under 50 cm⁻¹ raised to that, which understates the entropy of what is loosely bound.", "°C": [200, 300, 400], "forward": {"rev-vdW-DF2_zero_point_change_to_the_top_eV": -0.1, "rev-vdW-DF2_prefactor_over_the_top_at_300_°C_per_s": "5.3e+12", "log10_rate_constant_per_s": {"rev-vdW-DF2": [13.0, 13.1, 13.1], "r²SCAN+rVV10": [13.0, 13.1, 13.1], "optB88-vdW": [12.9, 12.9, 13.0], "RPBE": [12.8, 12.8, 12.9], "range": [0.2, 0.3, 0.2], "range_without_RPBE": [0.1, 0.2, 0.1]}}, "backward": {"rev-vdW-DF2_zero_point_change_to_the_top_eV": 0.0, "rev-vdW-DF2_prefactor_over_the_top_at_300_°C_per_s": "1.0e+13", "log10_rate_constant_per_s": {"rev-vdW-DF2": [5.4, 6.8, 7.8], "r²SCAN+rVV10": [4.6, 6.2, 7.3], "optB88-vdW": [5.3, 6.7, 7.7], "RPBE": [6.6, 7.8, 8.6], "range": [2.0, 1.6, 1.3], "range_without_RPBE": [0.8, 0.6, 0.5]}}, "from_the_gas": {"about": "Of an ideal gas that is trapped at every collision, and then either leaves or takes this step, on 15 sites a nm².", "collisions_per_site_and_s_at_10_Pa": [8900.0, 8100.0, 7500.0], "log10_chance_per_collision": {"rev-vdW-DF2": [0.0, 0.0, 0.0], "r²SCAN+rVV10": [0.0, 0.0, 0.0], "optB88-vdW": [0.0, 0.0, 0.0], "RPBE": [0.0, 0.0, -0.1], "range": [0.0, 0.0, 0.1], "range_without_RPBE": [0.0, 0.0, 0.0]}}}, "in_rev-vdW-DF2": {"apart": {"cyclo[CH2CH2CH2CH2CHCH]*": "C to 1 Ru; C to 2 Ru", "cyclo[CH2CH2CH2CHCHCH]*": "C to 2 Ru; C to 1 Ru (×2)", "H*": "H to 2 Ru"}, "along_the_path": {"before": {"eV_against_the_top_on_the_structures_mesh": -0.05, "parting_C14–H16_Å": 1.22, "bonded": "C to 2 Ru; C to 1 Ru (×2); H to 1 Ru"}, "top": {"eV_against_the_top_on_the_structures_mesh": 0.0, "parting_C14–H16_Å": 1.44, "bonded": "C to 2 Ru; C to 1 Ru (×2); H to 1 Ru"}, "after": {"eV_against_the_top_on_the_structures_mesh": -0.54, "parting_C14–H16_Å": 2.53, "bonded": "C to 1 Ru (×3); H to 3 Ru"}}, "at_the_top": {"bonds_to_the_slab_Å": {"C1–Ru(s)": [2.34, 2.51], "C3–Ru(s)": [2.12], "C14–Ru(s)": [2.29], "H16–Ru(s)": [1.72]}, "own_bonds_Å": {"C1–C3": 1.46, "C3–C5": 1.52, "C5–C8": 1.52, "C8–C11": 1.53, "C1–C14": 1.47, "C11–C14": 1.53}, "bader_charge_e": -0.22, "bader_charges_e": {"C1": -0.15, "C3": -0.14, "C5": 0.05, "C8": 0.04, "C11": 0.05, "C14": -0.1}, "work_function_eV": {"clean": 4.87, "with_it": 4.25}, "d_band_centre_of_the_bonded_atoms_when_clean_eV": -1.32, "largest_move_of_a_slab_atom_Å": 0.08, "wavenumbers_cm-1": "714i 44 65 94 146 178 292 313 395 447 464 497 598 665 768 801 820 869 883 894 974 1010 1044 1061 1102 1121 1151 1174 1233 1271 1293 1302 1325 1341 1365 1394 1416 1426 1740 2746 2874 2912 2950 2954 2962 2969 2986 3052", "structure_Å": "C1 0.00 0.00 1.81; H2 -1.08 -0.14 1.77; C3 0.48 1.36 2.00; H4 -0.31 2.07 2.28; C5 1.80 1.58 2.73; H6 2.26 2.52 2.41; H7 1.58 1.69 3.81; C8 2.76 0.41 2.55; H9 3.08 0.35 1.48; H10 3.68 0.57 3.13; C11 2.11 -0.91 2.95; H12 2.80 -1.75 2.79; H13 1.88 -0.88 4.03; C14 0.79 -1.17 2.21; H15 0.17 -1.93 2.70; H16 1.20 -2.16 1.25; Ru(s) 0.76 -1.16 -0.07; Ru(s) 0.47 1.54 -0.11"}}, "notes": ["No barrier was sought between the gas and its adsorbed state."], "run_times": ["a search for a fragment's poses with the learned potential PET-MAD (96 atoms): 669 s on 16 vCPUs (AMD EPYC).", "a search for a step's saddles with the learned potential PET-MAD (96 atoms): 920 s on 16 vCPUs (Intel Xeon).", "rev-vdW-DF2 search for a saddle and its ends in our DFT code, with the learned potential PET-MAD choosing the steps, 2 runs (96 atoms): 638 to 1,319 s each on 16 vCPUs (AMD EPYC, Intel Xeon).", "rev-vdW-DF2 relaxation of a slab in our DFT code (80 atoms): 45 s on 16 vCPUs (AMD EPYC).", "rev-vdW-DF2 single point on a slab in our DFT code, with a search for lower electronic states, 3 runs (80 to 96 atoms): 31 to 860 s each on 16 vCPUs (AMD EPYC, Intel Xeon).", "r²SCAN+rVV10 single point on a slab in our DFT code, with a search for lower electronic states, 2 runs (80 to 96 atoms): 170 to 550 s each on 16 vCPUs (AMD EPYC).", "optB88-vdW single point on a slab in our DFT code, with a search for lower electronic states, 2 runs (80 to 96 atoms): 45 to 104 s each on 16 vCPUs (AMD EPYC, Intel Xeon).", "RPBE single point on a slab in our DFT code, with a search for lower electronic states, 2 runs (80 to 96 atoms): 39 to 66 s each on 16 vCPUs (AMD EPYC).", "searches for saddles and their ends with a learned potential, and not DFT (96 atoms): 16 s on one shared H100.", "rev-vdW-DF2 force constants of an adsorbate by finite differences in our DFT code, 3 runs (96 atoms): 851 to 2,407 s each on 16 vCPUs (AMD EPYC, Intel Xeon)."]}